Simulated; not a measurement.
{"step": "CH3C(CH3)CHC(CH3)CH3* → Hdmpd* + H*", "abbreviations": {"Hdmpd": "2,4-dimethyl-1,3-pentadiene, C7H12"}, "face": "Ru(10-15)", "about": "Part of a network of reactions for the thermal atomic layer deposition of Ru on itself. The slab was cut from the crystal at rev-vdW-DF2's lattice (a = 2.711, c = 4.276 Å), and is 7.2 Å thick, with its lowest 50% of atoms held. It has narrow (0001) terraces, between steps of both close-packed sorts. In rev-vdW-DF2's tests of this slab with Cl, CO and an adatom, a finer k-mesh than the energies' moved an energy of adsorption by up to 0.01 eV (0.6%), a wider cell (where the site was the same) by 0.01 eV (0.6%), and more held layers by 0.13 eV (7.0%), where the percentages are of those energies' mean size.", "method": "Plane-wave PAW DFT in our DFT code. rev-vdW-DF2 made the structures and vibrations, from starts that learned potentials proposed, and r²SCAN+rVV10, optB88-vdW and RPBE are single points on those structures. optB88-vdW is close kin to rev-vdW-DF2, so their agreement shows little, and RPBE has no dispersion, so it binds large fragments too weakly. A star marks what is adsorbed. Each fragment is alone in its cell on a clean face, where a film that grows is crowded and rough. Energies are electronic, with no zero-point energy unless they say so. The slab is Ru80, with its lowest 40 atoms held, in a cell of 1.35 nm² by 25 Å, with a dipole correction. Its k-mesh is 2×2 shifted for structures and 3×3 for energies, which are extrapolated from a Gaussian smearing of 0.2 eV. Each energy had a search for lower electronic states. rev-vdW-DF2's also tested for a magnet, and the other methods have spin only where it found one. Wavenumbers are with the slab held still, so by the reduced mass the stretch of a bond to one of its atoms is too low, by up to about half where that atom is much the lighter. Reactants and products are each at their lowest found, and apart, from runs that aren't among those timed here. Atoms count as bonded within 1.22 times the sum of their covalent radii plus 0.1 Å, and hollows of different stacking aren't told apart.", "search": "The learned potential PET-MAD began 18 scans and 40 guesses with the bonds half made, and refined the lowest, which it also tried at 24 other places. Another learned potential climbed from 32 copies of the lowest tops. DFT tried 4 of the lowest paths, and a lower one may exist. Moves between sites and conformers are taken to be faster than the step. One calculator jumped between all these structures, which is the likely cause of any warning on its trajectory's energy.", "known_errors": ["Against 15 barriers of small molecules on Ru, Rh, Ir and NiAl, derived from measurements (three are those of functionals that match molecular beams, one of them RPBE), the mean absolute error was 0.41 eV (46% of the mean size) in rev-vdW-DF2, 0.50 (55%) in r²SCAN+rVV10, 0.35 (39%) in optB88-vdW and 0.16 (18%) in RPBE. On average rev-vdW-DF2 put the 7 from the gas 0.56 eV (77%) too low, the 5 splittings on the surface 0.29 eV (31%) too low and the 3 recombinations 0.28 eV (22%) too high. In rev-vdW-DF2, 29 differences between them of over 0.2 eV (0.87 on average) were 58% off, and 86% had the right sign. So rev-vdW-DF2 missed our pass mark (0.2 eV and 25%, with differences under 50% off and 85% right in sign). RPBE met it. Trends between faces are barely tested. No measured case had a halogen, a precursor or a large ligand, or was on Mo or a silicide.", "A random 162 steps were searched again on PET-MAD alone, about three times as hard and from another seed. In rev-vdW-DF2 its top was over 0.1 eV lower (about 14% of a typical barrier) in 24, and that much higher in 11. Only 10 of the lower ones were converged saddles that lead to the products, and those were at most 0.5 eV lower.", "As a test of the program alone, VASP made r²SCAN+rVV10 single points on the same structures for 1099 steps of smaller fragments without spin. Its barriers differed from our DFT code's by a mean 0.004 eV (0.6% of their mean size), and by at most 0.03."], "outcome": "The top is a saddle that was converged on DFT's forces, with a negative curvature along its mode. DFT relaxations from its two sides gave the structures before and after it. Those could stop at 0.05 eV/Å, so either may be a shelf and no true minimum.", "top_above_the_reactants_eV": {"rev-vdW-DF2": 0.14, "r²SCAN+rVV10": 0.09, "optB88-vdW": 0.26, "RPBE": 0.36, "range": "0.27 eV, 127% of their mean size (0.17 eV without RPBE)"}, "reaction_energy_eV": {"rev-vdW-DF2": -0.66, "r²SCAN+rVV10": -0.77, "optB88-vdW": -0.57, "RPBE": -0.53, "range": "0.24 eV, 38% of their mean size (0.20 eV without RPBE)", "signs": "agree"}, "rates": {"about": "By transition-state theory, at kT/h over the highest in free energy of the top and the two sides, with no tunnelling, diffusion or count of equivalent paths. Where two fragments meet, a constant is per site, and is to be multiplied by both coverages. The adsorbate's atoms vibrate harmonically on a rigid slab, with imaginary modes and those under 50 cm⁻¹ raised to that, which understates the entropy of what is loosely bound.", "°C": [200, 300, 400], "forward": {"rev-vdW-DF2_zero_point_change_to_the_top_eV": -0.14, "rev-vdW-DF2_prefactor_over_the_top_at_300_°C_per_s": "2.2e+12", "log10_rate_constant_per_s": {"rev-vdW-DF2": [12.3, 12.4, 12.4], "r²SCAN+rVV10": [12.9, 12.8, 12.8], "optB88-vdW": [11.0, 11.3, 11.5], "RPBE": [9.9, 10.4, 10.7], "range": [3.0, 2.4, 2.1], "range_without_RPBE": [1.9, 1.5, 1.3]}}, "backward": {"rev-vdW-DF2_zero_point_change_to_the_top_eV": -0.01, "rev-vdW-DF2_prefactor_over_the_top_at_300_°C_per_s": "5.1e+12", "log10_rate_constant_per_s": {"rev-vdW-DF2": [4.3, 5.8, 6.8], "r²SCAN+rVV10": [3.7, 5.3, 6.4], "optB88-vdW": [3.9, 5.5, 6.6], "RPBE": [3.3, 5.0, 6.2], "range": [1.0, 0.8, 0.6], "range_without_RPBE": [0.6, 0.5, 0.4]}}}, "in_rev-vdW-DF2": {"apart": {"CH3C(CH3)CHC(CH3)CH3*": "C to 1 Ru (×2); C to 2 Ru", "Hdmpd*": "C to 2 Ru (×2); C to 1 Ru (×2)", "H*": "H to 2 Ru"}, "along_the_path": {"before": {"eV_against_the_top_on_the_structures_mesh": -0.08, "parting_C6–H9_Å": 1.19, "bonded": "C to 1 Ru (×4); H to 1 Ru"}, "top": {"eV_against_the_top_on_the_structures_mesh": 0.0, "parting_C6–H9_Å": 1.46, "bonded": "C to 1 Ru (×4); H to 1 Ru"}, "after": {"eV_against_the_top_on_the_structures_mesh": -0.42, "parting_C6–H9_Å": 2.35, "bonded": "C to 1 Ru (×4); H to 3 Ru"}}, "at_the_top": {"bonds_to_the_slab_Å": {"C5–Ru(s)": [2.23], "C6–Ru(s)": [2.27], "H9–Ru(s)": [1.73], "C10–Ru(s)": [2.21], "C12–Ru(s)": [2.2]}, "own_bonds_Å": {"C1–C5": 1.52, "C5–C6": 1.45, "C5–C10": 1.46, "C10–C12": 1.44, "C12–C13": 1.51, "C12–C17": 1.51}, "bader_charge_e": -0.25, "bader_charges_e": {"C1": 0.02, "C5": -0.07, "C6": -0.11, "C10": -0.12, "C12": -0.08, "C13": 0.03, "C17": -0.02}, "work_function_eV": {"clean": 4.87, "with_it": 4.1}, "d_band_centre_of_the_bonded_atoms_when_clean_eV": -1.32, "largest_move_of_a_slab_atom_Å": 0.11, "wavenumbers_cm-1": "781i 57 67 74 166 185 189 205 226 270 290 308 314 329 370 392 425 460 529 603 755 828 839 890 930 939 964 991 1018 1026 1054 1077 1132 1214 1295 1314 1332 1349 1352 1375 1404 1412 1420 1425 1448 1450 1485 1648 2534 2887 2889 2894 2960 2967 2982 2997 3001 3002 3003 3103", "structure_Å": "C1 0.00 0.00 2.25; H2 -0.17 1.06 2.00; H3 -0.20 -0.14 3.33; H4 -0.74 -0.59 1.68; C5 1.42 -0.44 1.94; C6 2.47 0.54 2.19; H7 3.45 0.20 2.52; H8 2.13 1.43 2.73; H9 2.91 1.36 1.06; C10 1.61 -1.89 1.89; H11 0.65 -2.42 1.91; C12 2.77 -2.72 2.04; C13 4.12 -2.28 2.53; H14 4.10 -2.09 3.63; H15 4.50 -1.37 2.04; H16 4.87 -3.07 2.35; C17 2.47 -4.17 2.37; H18 3.21 -4.88 1.87; H19 2.66 -4.39 3.44; H20 1.44 -4.47 2.15; Ru(s) 2.12 0.28 -0.05; Ru(s) 2.41 -2.40 -0.11"}}, "run_times": ["a search for a fragment's poses with the learned potential PET-MAD (100 atoms): 564 s on 16 vCPUs (AMD EPYC).", "a search for a step's saddles with the learned potential PET-MAD (100 atoms): 1,024 s on 16 vCPUs (AMD EPYC).", "rev-vdW-DF2 search for a saddle and its ends in our DFT code, with the learned potential PET-MAD choosing the steps, 2 runs (100 atoms): 1,030 to 1,133 s each on 16 vCPUs (AMD EPYC, Intel Xeon).", "rev-vdW-DF2 relaxation of a slab in our DFT code (80 atoms): 45 s on 16 vCPUs (AMD EPYC).", "rev-vdW-DF2 single point on a slab in our DFT code, with a search for lower electronic states, 3 runs (80 to 100 atoms): 31 to 816 s each on 16 vCPUs (AMD EPYC).", "r²SCAN+rVV10 single point on a slab in our DFT code, with a search for lower electronic states, 2 runs (80 to 100 atoms): 170 to 206 s each on 16 vCPUs (AMD EPYC).", "optB88-vdW single point on a slab in our DFT code, with a search for lower electronic states, 2 runs (80 to 100 atoms): 45 to 61 s each on 16 vCPUs (AMD EPYC).", "RPBE single point on a slab in our DFT code, with a search for lower electronic states, 2 runs (80 to 100 atoms): 39 to 50 s each on 16 vCPUs (AMD EPYC).", "searches for saddles and their ends with a learned potential, and not DFT (100 atoms): 24 s on one shared H100.", "rev-vdW-DF2 force constants of an adsorbate by finite differences in our DFT code, 4 runs (100 atoms): 634 to 1,325 s each on 16 vCPUs (AMD EPYC, Intel Xeon)."]}